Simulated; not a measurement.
{"formula": "BaCa(BO3)F", "space_group": "Cm", "property": "surface energy and band edges", "of": {"face": "(1 1 0)", "terminations": ["O, with O at 0.79 Å and CaBF at 0.91 Å beneath it as cut", "O, with Ba at 0.75 Å beneath it as cut"]}, "method": {"name": "r²SCAN on a slab", "program": "dft"}, "notes": ["The slab's two sides differ, so its energy and stress are their means, and any pair of numbers is in the order of the terminations.", "The slab is bare and stoichiometric. A learned potential (PET-OMat) chose its cut.", "The remaining notes are on the crystal's structure and ground state.", "The gap in r²SCAN is typically 20 to 30% too narrow, by our tests."], "caution": "Some of these results are doubtful; see the notes after them.", "values": {"mean_surface_energy_J_per_m2": null, "ionisation_energy_eV": null, "electron_affinity_eV": null}, "structure": {"cell": {"a": 8.765, "b": 15.895, "c": 4.416, "beta": 90.7}, "sites": [["Ba", "2a", 0, 0, 0], ["Ba", "4b", 0.0787, 0.3493, 0.9376], ["Ca", "2a", 0.3355, 0, 0.4915], ["Ca", "4b", 0.4087, 0.3056, 0.438], ["B", "2a", 0.7094, 0, 0.4642], ["B", "4b", 0.2192, 0.1629, 0.4529], ["O", "2a", 0.5911, 0, 0.6681], ["O", "4b", 0.1203, 0.0951, 0.4675], ["O", "4b", 0.1611, 0.244, 0.4469], ["O", "4b", 0.2696, 0.4252, 0.3634], ["O", "4b", 0.3756, 0.1508, 0.445], ["F", "2a", 0.3102, 0, 0.9904], ["F", "4b", 0.4001, 0.3069, 0.9365]], "relaxed_in": "r²SCAN", "starting_structure": "a calculated one from the Alexandria database", "slab": {"atoms": 63, "thickness_A": 23.0, "surface_cell": {"a": 4.42, "b": 9.08, "gamma": 90.3}}}, "ground_state": {"method": "r²SCAN", "program": "dft", "energy_above_hull_meV_per_atom": 7, "magnetic_order": "none"}, "notes_on_the_results": {"notes": ["As cut, the slab has an electric field inside, from a polar cut or from charge that passes between its sides, and it wasn't relaxed. Another termination of this face needn't have one. Such a field tilts a slab's levels, and makes its energy depend on its thickness. So its figures are unreliable, and none is given as a value.", "The cut breaks 12.5 Ba–O (2.68 to 3.28 Å), 7.5 Ca–O (2.36 to 2.48 Å) and 2.5 Ba–F (2.90 Å) bonds per nm², besides 2.5 Ba–F (3.37 Å) contacts, for the two new faces together."], "on_the_method": {"known_error": "None applies, since it gives no value."}}, "run_times": {"this_property": ["The learned potential PET-OMat, first guess at the structure, which DFT may not use (21 atoms): 11 s on 4 vCPUs (AMD EPYC).", "The learned potential PET-OMat, screening and relaxations of candidate slabs, 5 runs (at most 128 atoms): from 3.7 min (1 face) to 19 min (12 faces) on 16 vCPUs, summing to 38 min.", "r²SCAN single point, 26 runs: from 21 s (42 atoms, 36 k-points) to 21 min (210 atoms, 24 k-points, cell with vacuum) on 16 vCPUs, summing to 1.8 h.", "r²SCAN single point, 5 runs: from 33 s to 53 s (both of those: 21 atoms, 60 k-points) on 4 vCPUs (Intel Xeon), summing to 3.5 min.", "r²SCAN relaxation in a fixed cell, 4 runs (cell with vacuum): from 34 s (42 atoms, 8 k-points, 8 steps) to 5.2 min (210 atoms, 2 k-points, 8 steps) on 16 vCPUs, summing to 8.2 min.", "r²SCAN single point with band energies, 2 runs (cell with vacuum): 2.2 min (63 atoms, 15 k-points, bands at 35 k-points) and 16 min (210 atoms, 6 k-points, bands at 14 k-points) on 16 vCPUs (Intel Xeon).", "r²SCAN single point with band energies, 2 runs (21 atoms, bands at 1 k-point): 17 s (20 k-points) and 20 s (32 k-points) on 4 vCPUs (Intel Xeon).", "HSE06 single point with band energies (21 atoms, 20 k-points, bands at 1 k-point): 31 s on 16 vCPUs (Intel Xeon).", "HSE06 single point, 2 runs (cell with vacuum): 71 s (42 atoms, 6 k-points) and 2.6 min (126 atoms, 2 k-points) on 16 vCPUs.", "Together these used 48 vCPU-hours.", "These runs were for 8 cuts of its faces together."]}}